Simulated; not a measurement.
{"formula": "RbSrCl3", "space_group": "Pnma", "property": "dielectric response", "method": {"name": "r²SCAN perturbation theory for the field, and r²SCAN+rVV10 finite displacements for the vibrations, at 0 K", "program": "dft", "known_error": "In our tests against measurements, in r²SCAN, electronic permittivities of main-group and closed-shell compounds were typically 4% too high (65 crystals), and static ones under 20 were 4% off (85, mostly measured at room temperature)."}, "notes": ["The indices and the reflectance, at normal incidence, hold well below the gap and above the vibrations, and the polarisability is by Clausius and Mossotti's relation. A single permittivity is a mean over directions, and the single index and the reflectance follow from the mean electronic permittivity. The principal indices are listed lowest first, and the birefringence is their spread.", "Tensors have x along a and y in the plane of a and b, and a Born tensor is that of the atom at its site's listed position, with a row for each direction of the field. An element's sites are numbered in the structure's order.", "The listed frequencies are harmonic, at Γ and transverse, with each degenerate set given once. Stability away from Γ wasn't calculated.", "The remaining notes are on the crystal's structure and ground state.", "The gap of a halide in r²SCAN+rVV10 is typically 25 to 35% too narrow, by our tests."], "structure": {"cell": {"a": 7.98, "b": 10.88, "c": 7.514}, "sites": [["Rb", "4c", 0.0733, 0.25, 0.4746], ["Sr", "4a", 0, 0, 0], ["Cl", "4c", 0.4646, 0.25, 0.6088], ["Cl", "8d", 0.1981, 0.5558, 0.6918]], "relaxed_in": "r²SCAN+rVV10", "starting_structure": "a calculated one from the Materials Cloud three-dimensional crystals database, as copied in the data set Massive Atomic Diversity"}, "values": {"static_permittivity": 6.53, "electronic_permittivity": 2.46, "ionic_permittivity": 4.07, "refractive_index": 1.57, "principal_refractive_indices": [1.565, 1.568, 1.572], "birefringence": 0.007, "reflectance_below_the_gap": 0.049, "electronic_polarisability_Å3_per_formula_unit": 12.7, "static_permittivity_tensor": [[5.9, 0, 0], [0, 7.67, 0], [0, 0, 6.02]], "electronic_permittivity_tensor": [[2.47, 0, 0], [0, 2.46, 0], [0, 0, 2.45]], "born_charges_e": [{"site": "Rb", "mean": 1.19, "tensor": [[1.21, 0, 0.04], [0, 1.17, 0], [0.03, 0, 1.19]]}, {"site": "Sr", "mean": 2.36, "tensor": [[2.39, -0.06, -0.04], [-0.06, 2.37, -0.06], [0.08, 0.11, 2.31]]}, {"site": "Cl1", "mean": -1.18, "tensor": [[-0.87, 0, -0.07], [0, -1.69, 0], [-0.04, 0, -0.98]]}, {"site": "Cl2", "mean": -1.19, "tensor": [[-1.36, 0.04, 0.38], [0.04, -0.93, -0.02], [0.37, -0.02, -1.26]]}], "infrared_active_frequencies_cm-1": [43, 44, 50, 58, 66, 70, 72, 73, 82, 84, 91, 103, 113, 115, 120, 123, 156, 159, 164, 166, 182, 216, 217, 218, 225], "permittivity_that_each_adds": [0.04, 0.56, 0.14, 0.3, 0.33, 0.22, 0.03, 0.04, 0.35, 0.01, 0.25, 0.19, 0.05, 0.15, 0.38, 0.01, 0.1, 0.15, 0.02, 0.01, 0.01, 0.02, 0.28, 0.22, 0.23], "other_optical_frequencies_cm-1": [26, 46, 48, 50, 54, 56, 57, 60, 65, 69, 71, 75, 80, 80, 90, 100, 103, 118, 123, 129, 131, 132, 138, 157, 197, 198, 201, 217, 224, 231, 233, 240], "highest_polar_longitudinal_frequency_cm-1": 262}, "ground_state": {"method": "r²SCAN+rVV10", "program": "dft", "energy_above_hull_meV_per_atom": 33, "magnetic_order": "none"}, "notes_on_the_results": {"notes": ["Of the 4.07 that the ions add to the mean permittivity, 0.56 comes from the vibration at 44 cm⁻¹ (kinetic energy 50% Cl and 43% Sr), 0.38 from that at 120 cm⁻¹ (74% Cl, 16% Rb and 11% Sr) and 0.35 from that at 82 cm⁻¹ (56% Cl and 41% Sr). The polar vibrations' mean frequency, weighted by what each adds and taken over inverse squares, is 74 cm⁻¹.", "The lowest optical vibration's kinetic energy is 44% Cl, 37% Rb and 20% Sr, and the highest one's 100% Cl.", "The structure's symmetry forbids piezoelectricity."]}, "run_times": {"this_property": ["r²SCAN+rVV10 finite-difference Γ-point phonons with their ground state (20 atoms, 3×3×3 k-mesh): 3.5 min on 16 vCPUs (AMD EPYC).", "r²SCAN DFPT permittivity and Born charges with their ground state (20 atoms, 3×3×3 k-mesh, further k-points of its own for the field's response): 17 s on 16 vCPUs (AMD EPYC).", "Together these used 61 vCPU-minutes."]}}